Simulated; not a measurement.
{"formula": "YHf2Ga9", "space_group": "P4/mmm", "property": "optical response and colour of a metal", "method": {"name": "r²SCAN", "program": "dft", "known_error": "In our tests on 21 metals, its reflectance near 633 nm missed the measured one by 4 percentage points in the median, but by 19 to 28 in copper, TiN and AuAl₂, and in an earlier test by 38 in VN."}, "notes": ["The spectrum is that of independent particles, without local fields or spin–orbit coupling. The free electrons' damping isn't calculated, but taken as 0.1 eV. The transitions between bands are smeared by 0.1 eV, and their lifetimes, which would smooth peaks and dips, are left out.", "A reflectance is a flat surface's at normal incidence, and the colour is that of its mirror reflection in daylight. They and ε are means over polarisations. The film is free-standing and has that mean ε, and the sunlight is AM1.5G. The sphere is far smaller than the wavelength, and a value for a range is a mean over photon energy.", "The lowest plasmon is taken as the first energy at which ε₁ rises through zero with an ε₂ under 2, or under 5 if that zero is sharp. The strongest peak of energy loss can lie far higher. Over 8 eV ε₁ often grazes zero, so the plasmon can be many eV wide, and another zero could have counted. Its energy hasn't been tested against measurement."], "values": {"unscreened_plasma_energy_of_free_electrons_eV": 6.05, "least_unscreened_plasma_energy_over_polarisations_eV": 5.99, "polarisation_of_plasmon_and_onset": "none, as they are those of the mean ε", "lowest_plasmon_eV": 14.58, "interband_onset_eV": null, "reflectance_percent": {"450 nm": 64, "550 nm": 62, "633 nm": 61, "650 nm": 61}, "permittivity_at_633_nm": {"ε1": -5.4, "ε2": 23}, "interband_ε2": {"0.5 eV": 158, "0.75 eV": 66, "1 eV": 35, "1.25 eV": 26, "1.5 eV": 21, "2 eV": 23, "3 eV": 17, "5 eV": 10}, "plasmonic_quality_−ε1/ε2_at_633_nm": 0.23, "colour_CIELAB": {"L*": 83, "a*": 0, "b*": -2, "C*": 2}, "sunlight_absorbed_by_an_opaque_piece_percent": 29, "daylight_through_a_10_nm_film_percent": 17, "width_of_hyperbolic_range_eV": 0.0, "absorption_of_a_small_sphere_in_water_um2_per_um3": {"400 to 700 nm": 12, "700 to 1350 nm": 3.8}, "mean_interband_ε2_from_800_to_2500_nm": 50}, "structure": {"cell": {"a": 4.131, "c": 12.32}, "sites": [["Y", "1a", 0, 0, 0], ["Hf", "2g", 0, 0, 0.3394], ["Ga", "1c", 0.5, 0.5, 0], ["Ga", "2e", 0, 0.5, 0.5], ["Ga", "2h", 0.5, 0.5, 0.335], ["Ga", "4i", 0, 0.5, 0.1751]], "relaxed_in": "r²SCAN", "starting_structure": "a calculated one from the Alexandria database"}, "ground_state": {"method": "r²SCAN", "program": "dft", "energy_above_hull_meV_per_atom": 43, "magnetic_order": "none"}, "notes_on_the_results": {"notes": ["The free electrons' plasma energy is 6.05 eV (6.1 across c and 6.0 along c). With the transitions between bands, the lowest plasmon lies at 14.58 eV, where the mean ε₁ rises through zero and ε₂, with the free electrons' part, is 0.28.", "The mean ε₂ of the transitions between bands is already over 1 at 0.3 eV, the lowest energy that is looked at, so no onset is given. A clear window, in which it stays under 1 just above the plasmon, is looked for only where the plasmon lies under 5 eV.", "The absorption of a small sphere of it in water has no strong, clear peak between 0.5 and 5 eV, but rises to 52 μm² per μm³ by 5 eV. The sphere's plasmon needs ε₁ near −3.5 and a small ε₂."]}, "run_times": {"this_property": ["r²SCAN single point with independent-particle optics (12 atoms, 288 k-points, 170 bands, k·p interpolation between the k-points): 2.9 min on 4 vCPUs (AMD EPYC)."]}}